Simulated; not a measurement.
{"formula": "Na3Ba3BiAs2", "space_group": "P-62m", "property": "band gap under pressure", "method": {"name": "r²SCAN+rVV10, from cells of slightly less and more volume with the shape and atoms relaxed, at 0 K", "program": "dft", "known_error": "In our tests of r²SCAN on nine mostly stiff crystals without moments, the gap's dE/d ln V was on average 1.0 eV from the measured one and its dE/dP 7 meV per GPa, though a soft crystal's error per GPa can be many times that."}, "notes": ["The slopes leave out spin–orbit coupling, which can change them.", "The remaining notes are on the crystal's structure and ground state.", "Without spin–orbit coupling, the gap in r²SCAN+rVV10 of a compound of Pb, Bi or Po can be far wider than the real one, as it is in PbTe and Bi₂Te₃.", "With spin–orbit coupling a gap in r²SCAN+rVV10 is usually too narrow, so it needn't be nearer the real one than the gap without."], "caution": "Some of these results are doubtful; see the notes after them.", "structure": {"cell": {"a": 8.213, "c": 4.883}, "sites": [["Na", "3f", 0.2512, 0, 0], ["Ba", "3g", 0.5682, 0, 0.5], ["Bi", "1b", 0, 0, 0.5], ["As", "2c", "1/3", "2/3", 0]], "relaxed_in": "r²SCAN+rVV10", "starting_structure": "a calculated one from the Open Quantum Materials Database"}, "values": {"gap_slope_with_pressure_meV_per_GPa": null, "gap_slope_with_log_volume_eV": null, "least_direct_gap_slope_with_log_volume_eV": null, "hydrostatic_bulk_modulus_GPa": 31.6}, "ground_state": {"method": "r²SCAN+rVV10", "program": "dft", "energy_above_hull_meV_per_atom": 4, "band_gap_eV": 1.17, "band_gap_with_spin_orbit_eV": 0.94, "magnetic_order": "none"}, "notes_on_the_results": {"notes": ["With 2% less and more volume (steps of 0.02 in ln V), and the shape and atoms relaxed, the pressure changes by +0.66 and −0.61 GPa, which is a bulk modulus of 31.6 GPa. Each 1% of volume changes a by 0.38% and c by 0.24%.", "The r²SCAN+rVV10 gap changes by −14 meV when squeezed and by −5 meV when stretched. Those make no single slope. The squeezed side alone gives a dE/d ln V of 0.71 eV and the stretched side −0.23, and neither counts as a result.", "The least direct gap changes by −14 meV when squeezed and by −5 meV when stretched. Those make no single slope. The squeezed side alone gives a dE/d ln V of 0.71 eV and the stretched side −0.23, and neither counts as a result."]}, "run_times": {"this_property": ["r²SCAN+rVV10 relaxation in a fixed cell, 5 runs (9 atoms, 200 k-points): from 6 s (2 steps) to 21 s (3 steps) on 16 vCPUs, summing to 52 s.", "r²SCAN+rVV10 single point with band energies, 3 runs (9 atoms, 45 k-points, bands at 24 k-points): 14 to 15 s each on 4 vCPUs (Intel Xeon), summing to 43 s.", "Together these used 17 vCPU-minutes."]}}